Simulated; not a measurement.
{"material": "amorphous Lu₀.₆Zr₀.₄O₁.₀₃N₀.₄₄ on GaN", "family": "amorphous insulators on GaN and silicon carbide", "design": {"channel": "GaN", "host": "Lu", "guest": "Zr", "share": 0.4, "nitrogen": 0.3}, "what": "one cell of amorphous Lu₀.₆Zr₀.₄O₁.₀₃N₀.₄₄", "formula": "Lu24Zr16N18O41", "method": "Quenched from the melt with the learned potential PET-MAD, which also gave the vibrations, and relaxed with its cell in r²SCAN (our DFT code). The gap with vibrations is from one snapshot, so its difference from the gap at rest is noisy. A gap is at Γ. It passes over one filled level for every 20 anions, and up to as many empty ones that are spread over fewer than ten atoms. The optical permittivity is from r²SCAN in VASP.", "check_against_measurements": {"summary": "Barriers for holes were compared with 18 photoemission values from three groups, mostly of simple oxides on GaN. A change of insulator within one group's values was 0.63 eV off, against 1.03 eV for predicting no change, but among the metal oxides alone it was hardly better than predicting no change. Barriers for electrons failed the same check (1.6 eV off, no better than no change), and oxynitrides, the interface's own dipole and the other properties are unchecked.", "properties": {"barrier for holes": {"bar": "missed, with an error in a change of 0.63 eV, where 0.5 was allowed and predicting no change gives 1.03", "least_change_taken_as_resolved": "0.65 eV"}}, "failed": {"barrier for electrons": "an error in a change of 1.63 eV, against a bar of 0.50 and 1.60 for predicting no change"}}, "known_limit": "Against 12 measured cases on GaN and SiC, ten of this method's conduction edges were within about 0.8 eV, as often high as low. MgO's was about 3 eV too low, and that of an oxide of Al and Ti 1.5 eV too high. So a change in the barrier for electrons between insulators was no better than predicting none.", "caveats": ["By our own rule, a cell is partly crystallised if its cations' strongest Bragg peak is over half a perfect crystal's. Glassy ones have 0.15 to 0.4 of it, and some lie between.", "The hybrid's gaps of these glasses can miss those of real films by about 2 eV either way. Silica's is 9.9 eV against a measured 8.9 (Afanas'ev and Stesmans, 2000), and MgO's barriers on GaN are 2.3 eV for holes and 0.1 for electrons, against a measured 1.2 and 2.8 (Supardan and colleagues, 2019)."], "quench_ps": 14.1, "partly_crystallised": false, "density_g_cm3": 7.91, "optical_permittivity_zz": 4.843, "gap_ev": {"r2scan": 2.965, "hse06": 3.8, "dielectric_dependent_pbe0": 4.202, "dielectric_dependent_pbe0_with_vibrations": 3.953}, "cations": {"Lu": {"anions_around": 6.125, "median_bond_angstrom": 2.242}, "Zr": {"anions_around": 5.812, "median_bond_angstrom": 2.137}}, "largest_force_left_ev_angstrom": 0.021, "structure_from_learned_potential": {"lattice_angstrom": [[11.137, 0.0, 0.0], [0.0, 11.137, 0.0], [0.0, 0.0, 11.137]], "sites_fractional": [["Lu", 0.6672, 0.4809, 0.564], ["O", 0.5156, 0.5288, 0.4567], ["N", 0.5816, 0.166, 0.1054], ["Zr", 0.7721, 0.5371, 0.9912], ["Lu", 0.2653, 0.6026, 0.0605], ["Lu", 0.423, 0.5425, 0.2963], ["Zr", 0.7109, 0.1916, 0.5009], ["Lu", 0.3899, 0.2518, 0.5581], ["O", 0.0278, 0.082, 0.3475], ["N", 0.2886, 0.1874, 0.4062], ["N", 0.1261, 0.9791, 0.0766], ["Lu", 0.903, 0.937, 0.4071], ["N", 0.0466, 0.3198, 0.4123], ["Zr", 0.7013, 0.0215, 0.1973], ["N", 0.4283, 0.6555, 0.9582], ["Zr", 0.7439, 0.2569, 0.0325], ["Lu", 0.1022, 0.162, 0.5226], ["N", 0.4894, 0.467, 0.6927], ["Lu", 0.9067, 0.7264, 0.1821], ["Zr", 0.5507, 0.5894, 0.8221], ["O", 0.016, 0.9707, 0.5684], ["O", 0.2363, 0.8218, 0.4287], ["Zr", 0.4612, 0.3362, 0.0809], ["O", 0.3224, 0.4441, 0.1606], ["Zr", 0.9279, 0.2361, 0.2916], ["Lu", 0.0009, 0.1298, 0.0103], ["O", 0.4864, 0.7364, 0.7284], ["O", 0.7766, 0.3348, 0.3849], ["Zr", 0.5761, 0.0357, 0.9344], ["Lu", 0.7849, 0.8483, 0.9082], ["Lu", 0.5706, 0.7366, 0.0773], ["O", 0.1925, 0.1622, 0.9185], ["Zr", 0.0146, 0.421, 0.0663], ["O", 0.5086, 0.792, 0.4943], ["Lu", 0.8807, 0.0272, 0.6969], ["Lu", 0.4458, 0.1335, 0.294], ["O", 0.3377, 0.2158, 0.1502], ["Lu", 0.1455, 0.8253, 0.6118], ["O", 0.2432, 0.5126, 0.4121], ["N", 0.1781, 0.9128, 0.7929], ["Lu", 0.2262, 0.3263, 0.8287], ["N", 0.0282, 0.8158, 0.3], ["O", 0.9224, 0.515, 0.8989], ["N", 0.2423, 0.6669, 0.6976], ["O", 0.6823, 0.6828, 0.9251], ["Zr", 0.0658, 0.8747, 0.9334], ["Lu", 0.547, 0.9272, 0.6391], ["O", 0.0574, 0.5769, 0.1849], ["O", 0.2925, 0.695, 0.2321], ["N", 0.8403, 0.134, 0.1295], ["O", 0.783, 0.861, 0.2674], ["O", 0.7093, 0.3114, 0.6481], ["Zr", 0.3233, 0.7791, 0.8208], ["O", 0.6521, 0.9329, 0.7996], ["O", 0.7081, 0.6211, 0.6861], ["Lu", 0.8953, 0.3523, 0.7457], ["Lu", 0.0847, 0.5963, 0.8152], ["O", 0.7342, 0.6318, 0.1552], ["O", 0.5242, 0.7099, 0.2593], ["O", 0.6867, 0.1748, 0.8759], ["O", 0.7991, 0.8166, 0.5208], ["N", 0.9257, 0.986, 0.883], ["O", 0.8916, 0.4872, 0.6018], ["O", 0.7562, 0.593, 0.4158], ["O", 0.0415, 0.6576, 0.5034], ["O", 0.353, 0.9194, 0.6504], ["Lu", 0.5636, 0.2993, 0.7858], ["O", 0.7951, 0.0984, 0.3633], ["Lu", 0.4071, 0.631, 0.5847], ["Lu", 0.0804, 0.4675, 0.5349], ["O", 0.7151, 0.039, 0.5917], ["Lu", 0.6663, 0.7587, 0.3878], ["N", 0.2354, 0.2075, 0.6688], ["Lu", 0.2077, 0.3256, 0.2892], ["O", 0.922, 0.2855, 0.9316], ["N", 0.6576, 0.9134, 0.0477], ["O", 0.4065, 0.311, 0.9065], ["Zr", 0.8679, 0.67, 0.6021], ["O", 0.9713, 0.7398, 0.7329], ["O", 0.1775, 0.7185, 0.9387], ["Zr", 0.7231, 0.4711, 0.2712], ["O", 0.0869, 0.4212, 0.7232], ["N", 0.6469, 0.4246, 0.9261], ["O", 0.3365, 0.9826, 0.2175], ["N", 0.8323, 0.4095, 0.1313], ["Zr", 0.1413, 0.6781, 0.34], ["N", 0.3966, 0.9898, 0.9196], ["N", 0.0633, 0.2752, 0.1563], ["Lu", 0.1495, 0.9622, 0.2717], ["O", 0.5593, 0.9739, 0.3172], ["N", 0.5615, 0.4278, 0.2082], ["Lu", 0.4055, 0.8423, 0.3339], ["O", 0.4775, 0.1311, 0.6954], ["O", 0.9367, 0.1967, 0.6432], ["Zr", 0.2882, 0.0663, 0.0474], ["O", 0.9276, 0.7556, 0.0023], ["O", 0.546, 0.2125, 0.4462], ["Zr", 0.2979, 0.0569, 0.7599], ["O", 0.1605, 0.4686, 0.9558]]}, "structure_after_r2scan": {"lattice_angstrom": [[11.12, -0.511, 0.005], [-0.511, 11.118, -0.445], [0.005, -0.445, 11.192]], "sites_fractional": [["Lu", 0.6158, 0.4579, 0.5487], ["O", 0.5114, 0.5897, 0.4642], ["N", 0.5912, 0.146, 0.0979], ["Zr", 0.7658, 0.5223, 0.9965], ["Lu", 0.2702, 0.618, 0.0421], ["Lu", 0.4293, 0.5498, 0.2924], ["Zr", 0.7309, 0.1956, 0.5157], ["Lu", 0.3906, 0.2468, 0.5757], ["O", 0.0337, 0.0884, 0.3528], ["N", 0.2994, 0.1993, 0.4078], ["N", 0.1278, 0.9867, 0.0754], ["Lu", 0.9067, 0.9381, 0.4114], ["N", 0.0582, 0.3254, 0.4295], ["Zr", 0.7033, 0.0133, 0.2047], ["N", 0.4202, 0.677, 0.9272], ["Zr", 0.7534, 0.2373, 0.0308], ["Lu", 0.0922, 0.1702, 0.5391], ["N", 0.4799, 0.4329, 0.6929], ["Lu", 0.8976, 0.7303, 0.1838], ["Zr", 0.5332, 0.6015, 0.7866], ["O", 0.018, 0.9754, 0.5749], ["O", 0.2563, 0.8054, 0.4375], ["Zr", 0.4832, 0.3477, 0.0706], ["O", 0.408, 0.5052, 0.1014], ["Zr", 0.9342, 0.2327, 0.2997], ["Lu", 0.0087, 0.1272, 0.0142], ["O", 0.476, 0.7388, 0.7042], ["O", 0.792, 0.3272, 0.3799], ["Zr", 0.5791, 0.0162, 0.9443], ["Lu", 0.7781, 0.8298, 0.9052], ["Lu", 0.5629, 0.7119, 0.0708], ["O", 0.1964, 0.1583, 0.9231], ["Zr", 0.0131, 0.4183, 0.0704], ["O", 0.5125, 0.8372, 0.4815], ["Lu", 0.8569, 0.0032, 0.6962], ["Lu", 0.4676, 0.1802, 0.2962], ["O", 0.3465, 0.2401, 0.152], ["Lu", 0.1279, 0.8252, 0.6102], ["O", 0.2527, 0.525, 0.3878], ["N", 0.1706, 0.9072, 0.7925], ["Lu", 0.2335, 0.3239, 0.8361], ["N", 0.0346, 0.8254, 0.3029], ["O", 0.9134, 0.4985, 0.9], ["N", 0.2191, 0.6572, 0.6772], ["O", 0.6706, 0.6491, 0.9185], ["Zr", 0.0574, 0.8703, 0.929], ["Lu", 0.541, 0.9411, 0.6485], ["O", 0.0388, 0.5861, 0.1819], ["O", 0.287, 0.7117, 0.2164], ["N", 0.8448, 0.1274, 0.1364], ["O", 0.7732, 0.8517, 0.2801], ["O", 0.7211, 0.3298, 0.6606], ["Zr", 0.3139, 0.7811, 0.8105], ["O", 0.6657, 0.9178, 0.793], ["O", 0.6939, 0.6074, 0.6715], ["Lu", 0.9031, 0.3436, 0.7482], ["Lu", 0.0665, 0.5879, 0.8065], ["O", 0.7235, 0.6129, 0.1612], ["O", 0.5237, 0.7234, 0.259], ["O", 0.6879, 0.1549, 0.8669], ["O", 0.8059, 0.8192, 0.5378], ["N", 0.9234, 0.9757, 0.8818], ["O", 0.9304, 0.5031, 0.6412], ["O", 0.7562, 0.5786, 0.4273], ["O", 0.0332, 0.6565, 0.4867], ["O", 0.3408, 0.8993, 0.6536], ["Lu", 0.5731, 0.2834, 0.792], ["O", 0.8058, 0.0944, 0.3735], ["Lu", 0.3707, 0.6965, 0.5451], ["Lu", 0.1025, 0.4897, 0.5474], ["O", 0.6991, 0.0425, 0.5887], ["Lu", 0.6581, 0.7427, 0.4086], ["N", 0.2331, 0.1917, 0.6782], ["Lu", 0.2105, 0.3274, 0.3098], ["O", 0.9316, 0.2725, 0.9327], ["N", 0.6533, 0.8922, 0.0494], ["O", 0.41, 0.283, 0.907], ["Zr", 0.8597, 0.655, 0.5962], ["O", 0.9621, 0.7399, 0.7344], ["O", 0.1696, 0.7192, 0.9293], ["Zr", 0.7288, 0.4527, 0.2777], ["O", 0.0999, 0.4018, 0.7222], ["N", 0.6406, 0.3856, 0.9614], ["O", 0.3422, 0.0022, 0.2108], ["N", 0.8305, 0.4032, 0.1289], ["Zr", 0.1358, 0.6851, 0.3267], ["N", 0.3965, 0.9854, 0.9141], ["N", 0.068, 0.2885, 0.1657], ["Lu", 0.155, 0.9808, 0.2651], ["O", 0.5596, 0.0185, 0.3167], ["N", 0.552, 0.3952, 0.2572], ["Lu", 0.4147, 0.8681, 0.3188], ["O", 0.471, 0.1205, 0.6906], ["O", 0.908, 0.1828, 0.6282], ["Zr", 0.2999, 0.077, 0.0484], ["O", 0.9149, 0.7491, 0.0039], ["O", 0.566, 0.2548, 0.4765], ["Zr", 0.2934, 0.0537, 0.7665], ["O", 0.1587, 0.4672, 0.9588]]}, "run_times": ["r²SCAN and HSE06 on the channel's crystal in our DFT code (4 atoms): 11 s on 16 vCPUs (Intel Xeon).", "melt, quench and vibrations of the glass with PET-MAD, 6 runs (99 atoms): 1,496 to 2,060 s each on 4 vCPUs (AMD EPYC).", "r²SCAN relaxation of the glass in our DFT code, 6 runs (99 atoms): 400 to 1,873 s each on 16 vCPUs (Intel Xeon).", "levels of the glass in our DFT code, once with HSE06 and twice with dielectric-dependent PBE0, 6 runs (99 atoms): 741 to 2,128 s each on 16 vCPUs (Intel Xeon).", "melt and quench of the insulator on the channel with PET-MAD, 10 runs (287 atoms): 1,077 to 1,983 s each on 16 vCPUs (AMD EPYC).", "r²SCAN relaxation of the stack in our DFT code, 10 runs (377 atoms): 534 to 1,652 s each on 16 vCPUs (Intel Xeon)."]}